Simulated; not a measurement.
{"formula": "LiSi2BO6", "space_group": "P2_1", "property": "Bader charges", "method": {"name": "r²SCAN, with Bader's analysis of the density", "program": "our DFT code", "known_error": "In our tests on over 100 crystals, our DFT code's and VASP's mean charges of an element differed by 0.01 e in the median, and by about 0.3 e at most, in perchlorates, where our DFT code's match a calculation with all the electrons."}, "notes": ["A Bader charge is not an oxidation state: in a salt it's usually smaller, and in an alloy it also counts how the atoms share the space.", "Our own script averages the atoms' charges, and gives any maximum of the density on a bond between two like atoms of a non-metal or metalloid to those atoms.", "The remaining notes are on the crystal's structure and ground state.", "The gap in r²SCAN is typically 20 to 30% too narrow, by our tests."], "values": {"mean_charges_e": {"Li": 0.91, "Si": 3.35, "B": 2.46, "O": -1.68}, "mean_basin_volumes_Å3": {"Li": 3.4, "Si": 2.7, "B": 1.1, "O": 16.6}}, "structure": {"cell": {"a": 5.013, "b": 13.117, "c": 13.343, "beta": 90.03}, "sites": [["Li", "2a", 0.0875, 0, 0.0269], ["Li", "2a", 0.1622, 0.2813, 0.2271], ["Li", "2a", 0.3509, 0.787, 0.2914], ["Li", "2a", 0.3976, 0.5128, 0.4612], ["Si", "2a", 0.0017, 0.0744, 0.7314], ["Si", "2a", 0.065, 0.485, 0.6666], ["Si", "2a", 0.1687, 0.7147, 0.9768], ["Si", "2a", 0.2379, 0.2194, 0.518], ["Si", "2a", 0.2696, 0.8072, 0.5825], ["Si", "2a", 0.3216, 0.3038, 0.9168], ["Si", "2a", 0.4237, 0.0725, 0.228], ["Si", "2a", 0.4926, 0.4846, 0.1675], ["B", "2a", 0.1017, 0.01, 0.5376], ["B", "2a", 0.1491, 0.2822, 0.7132], ["B", "2a", 0.3362, 0.779, 0.7885], ["B", "2a", 0.4138, 0.5097, 0.9617], ["O", "2a", 0.0255, 0.8722, 0.2967], ["O", "2a", 0.0381, 0.6968, 0.2755], ["O", "2a", 0.0693, 0.7455, 0.509], ["O", "2a", 0.0823, 0.495, 0.5461], ["O", "2a", 0.077, 0.5223, 0.3752], ["O", "2a", 0.1139, 0.224, 0.9658], ["O", "2a", 0.1399, 0.0667, 0.2856], ["O", "2a", 0.1376, 0.7695, 0.8682], ["O", "2a", 0.1739, 0.7911, 0.697], ["O", "2a", 0.194, 0.5292, 0.1833], ["O", "2a", 0.2228, 0.5943, 0.9644], ["O", "2a", 0.2405, 0.4186, 0.9505], ["O", "2a", 0.2805, 0.0976, 0.5238], ["O", "2a", 0.2886, 0.9253, 0.5499], ["O", "2a", 0.3064, 0.0471, 0.76], ["O", "2a", 0.323, 0.2711, 0.624], ["O", "2a", 0.3365, 0.2911, 0.7964], ["O", "2a", 0.3616, 0.5112, 0.7055], ["O", "2a", 0.3903, 0.0185, 0.1194], ["O", "2a", 0.3846, 0.7753, 0.0432], ["O", "2a", 0.4201, 0.0025, 0.9477], ["O", "2a", 0.4304, 0.2629, 0.4306], ["O", "2a", 0.48, 0.3657, 0.1983], ["O", "2a", 0.4816, 0.1921, 0.2162]], "relaxed_in": "r²SCAN", "starting_structure": "a measured one from the Crystallography Open Database"}, "ground_state": {"method": "r²SCAN", "program": "our DFT code", "energy_above_hull_meV_per_atom": 1, "magnetic_order": "none"}, "run_times": {"this_property": ["Our DFT code, r²SCAN single point with Bader charges (80 atoms, 40 k-points): 87 s on 16 vCPUs (AMD EPYC)."]}}